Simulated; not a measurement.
{"formula": "MoCr22C6", "space_group": "Fm-3m", "property": "magnetic ground state among collinear orders", "method": {"name": "r²SCAN", "program": "dft", "known_error": "On metals of V to Ni other than oxides and halides in our tests, it told rightly whether a magnet has a net moment or is an antiferromagnet in 82 of 96, made strong magnets' net moments 14% too large on average, and gave moments to 13 of 22 that have no magnetic order. Its competing phases and elements may have used any of our builds. Put on one zero, their energies agreed within 0.13 meV per atom in nine of ten, but about one magnetic run in fifty ended in another state."}, "notes": ["The moments are spins alone, and a site's is that within a sphere whose radius is about 0.4 of its atom's shortest bond.", "A label such as Cr1 counts that element's sites, in the structure's order.", "r²SCAN puts the magnetic metals Cr, Fe and Co too low in energy beside many of their compounds, so one that has been made can seem unstable, most of all where that element is among its competing phases.", "Plain r²SCAN's moments in the antiferromagnetic metals that we tested were about right where the measured ones are large, but 1 to 2 μB too high where those are about 2 μB or less. Plain r²SCAN also gives moments, small or large, to many metals that have no magnetic order."], "caution": "Some of these results are doubtful; see the notes after them.", "values": {"magnetic_order": "antiferromagnetic", "kind_of_order_is_decided_in_this_method": true, "net_moment_μB_per_formula_unit": 0.0, "site_moments_μB": {"Cr1": [2.31, -2.31], "Cr2": [1.82, -1.82, 1.72, -1.72, 1.7, -1.7], "Cr3": {"from": -1.55, "to": 1.55}}, "list_of_orders": [{"order": "the ground state's order (spins opposed in all of the Cr3–Cr3 pairs at 2.38 Å, all of the Cr1–Cr2 pairs at 2.46 Å and all of the Cr2–Cr2 pairs at 2.52 Å)", "energy_meV_per_magnetic_atom": -62}, {"order": "spins opposed in all of the Cr1–Cr2 pairs at 2.46 Å and all of the Cr2–Cr2 pairs at 2.52 Å (1.7 to 2.2 μB on only 5/11 of the Cr)", "energy_meV_per_magnetic_atom": -55}, {"order": "spins opposed in half of the Cr3–Cr3 pairs at 2.38 Å, all of the Cr1–Cr2 pairs at 2.46 Å and 1/3 of the Cr2–Cr2 pairs at 2.52 Å (0.2 to 2.0 μB on only 9/11 of the Cr)", "energy_meV_per_magnetic_atom": -5.5}, {"order": "spins opposed in none of the Cr3–Cr3 pairs at 2.38 Å, all of the Cr1–Cr2 pairs at 2.46 Å and none of the Cr2–Cr2 pairs at 2.52 Å (0.2 to 2.0 μB on Cr)", "energy_meV_per_magnetic_atom": 0}]}, "structure": {"cell": {"a": 10.717}, "sites": [["Mo", "4a", 0, 0, 0], ["Cr", "8c", 0.25, 0.25, 0.25], ["Cr", "32f", 0.3826, 0.3826, 0.3826], ["Cr", "48h", 0, 0.1716, 0.1716], ["C", "24e", 0.2729, 0, 0]], "relaxed_in": "r²SCAN", "starting_structure": "a calculated one from the Materials Project"}, "ground_state": {"method": "r²SCAN", "program": "dft", "energy_above_hull_meV_per_atom": 128}, "notes_on_the_results": {"notes": ["By their coarse meshes of k-points, the list's energies can be several meV off.", "Spins are opposed in all of the Cr3–Cr3 pairs at 2.38 Å and in all of the Cr1–Cr2 pairs at 2.46 Å.", "This is the lowest state found from 93 collinear starts. The list's distances and energies, per Cr, are from rougher runs with fewer k-points, on one structure close to the final one. With the two compared states relaxed and with the full k-points, this state lies 35 meV per Cr below the state that parallel spins led to. Some spins of a parallel start turned over by themselves, so there is no relaxed parallel state to compare with.", "In its magnetic order, a distortion strains the crystal by up to 0.5% and shifts atoms by up to 0.04 Å, which is averaged out in the structure that is given."]}}